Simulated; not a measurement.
{"property": "binding of a point defect to a dislocation", "host": "SiC", "host_structure": "4H", "dislocation": "basal 90° Shockley partial", "burgers_vector": "1/3⟨1-100⟩, 1.78 Å long", "line": "⟨11-20⟩", "glide_plane": "(0001)", "core": "Si core", "form": "glide set, with the single-period reconstruction, which in r²SCAN lies 0.08 eV/Å above the lowest form found", "defect": "F in place of C", "series": ["Substitutes for C, and its vacancy, at the basal 90° Shockley partial (Si core; single period) in 4H-SiC, by defect", "F in place of C at the dislocations of 4H-SiC, by dislocation"], "definition": "The defect's energy in the perfect crystal less that at its best place found at the core, each over the same cell without it, so that a positive value means attraction. The defect is defined by the atoms added and removed, and may take any shape. The main value has the Fermi level at the middle of each method's own gap, and on each side the charge that HSE06 makes stable there, among those found. The cores' own bands keep their filling.", "cell": "A periodic cell of 896 atoms, 12.3 Å long along the line, has two straight dislocations of opposite sign, joined by a ribbon of single Shockley stacking fault. Each lies 19 Å from the nearest other, and the cell was strained to cancel its mean stress, except along the line. The two cores are chemically unlike. One dislocation takes the defect.", "method": "Plane-wave PAW DFT in our DFT code, at 0 K, with no vibrations or spin–orbit coupling. Every run has a cutoff of 330 eV (the middle of its fade, and below the program's default for many elements) and Gaussian smearing of 0.01 eV. r²SCAN relaxed the structures, at its own lattice. The values in HSE06 and a dielectric-dependent r²SCAN hybrid (15.1% exact exchange, which is 1/ε∞ in r²SCAN) are single points on those. Each supercell's energy follows our DFT code's search for lower electronic states, magnetic ones included. The reference is a perfect supercell of 896 atoms with the same length along the line. Forces are under 0.02 eV/Å, at the k-point (¼, ¼, ¼). Charged cells have Kumagai and Oba's correction, with r²SCAN's static permittivity (a mean of 10.0), and the two cells are aligned by the potential at the atoms farthest from the cores. A charge counts only where our own test finds its carriers bound to the defect, and not spread through the cell or along a core. A carrier that only a hybrid's own relaxation would trap is missed.", "search": "At the core the learned potential PET-MAD made 56 relaxations, from unlike sites and from random leaps. At each charge of the main search another learned potential relaxed 36 starts. DFT relaxed 28 structures: the lowest of those and some sites picked for their strain or bonding, and at other charges its own lowest and some with a bond opened. The perfect crystal was searched likewise, with 19 in DFT.", "known_errors": "This kind of calculation missed its small check against measurements. In Si, r²SCAN binds neutral O 44% and neutral B 90% more strongly than measured, and neutral Au 53% more weakly, though measurements average over sites. A weaker check of sites, mostly against images of nitride alloys, passed with 9 of 10: in eight cases in GaN, AlN and diamond (four from one experiment) r²SCAN puts the solute on the observed side of the core, as its size alone would, and in GaN it picks the dislocation that gathers more Al, but not the one that gathers more Mg. Binding energies in other hosts, and the charge levels, are unchecked. In 15 repeats, a cell with 1.8 times the atoms changed r²SCAN's binding by 0.025 eV (3%) on average, and by up to 0.08 eV (20%) for a charged dopant in GaAs. In 5, a longer line changed it by 0.016 eV (1%) on average. In 29 random cases, two searches from different seeds, one twice as wide and neither with exchanges of atoms, gave main values within 0.05 eV in 25. For a vacancy and an interstitial in SiC they differed by 0.6 and 0.7 eV (19 and 66%). In 6 cases the energy at some charge differed by over 0.1 eV, so the other charges and the levels are less sure. On 67 bindings in 14 semiconductors, r²SCAN in VASP differed by 0.024 eV (2%) on average, and at most by 0.18 eV (43%), for Cu in InP. That leaves out five in which VASP ended in another spin state, and those in which it gave no value. In 58 tests of r²SCAN, PBEsol and RPBE on small cells, these settings gave forces within 0.5% of those at 600 eV with the default cores.", "doubts": ["Some of these results are doubtful; see the notes after them."], "charge": {"at_the_core": 1, "in_the_perfect_crystal": 1}, "binding_energy_eV": {"r²SCAN": 2.25, "HSE06": 2.23, "dielectric-dependent r²SCAN hybrid": 2.31}, "agreement": "All find attraction. They span 0.08 eV, or 4% of their mean size.", "by_charge": {"+3": {"r²SCAN at the core": "2 Si at 1.78–1.83 Å, 0.0 μB, but not stable while the clean core is neutral, so the core itself may hold these carriers", "r²SCAN in the perfect crystal": "2 Si at 1.86–2.31 Å, 0.0 μB"}, "+2": {"r²SCAN at the core": "2 Si at 1.74–1.90 Å, 1.0 μB, but not stable while the clean core is neutral, so the core itself may hold these carriers", "r²SCAN in the perfect crystal": "2 Si at 1.84–1.91 Å, 1.0 μB"}, "+1": {"r²SCAN at the core": "2 Si at 1.71–2.00 Å, 0.0 μB", "r²SCAN in the perfect crystal": "2 Si at 1.79 Å, 0.0 μB", "binding_eV": {"r²SCAN": 2.25, "HSE06": 2.23}}, "0": {"r²SCAN at the core": "1 Si at 1.64 Å, 1.0 μB", "r²SCAN in the perfect crystal": "1 Si at 1.64 Å, 1.0 μB", "binding_eV": {"r²SCAN": 2.95, "HSE06": 2.92}}, "−1": {"r²SCAN at the core": "1 Si at 1.63 Å, 0.0 μB", "r²SCAN in the perfect crystal": "1 Si at 1.62 Å, 0.0 μB", "binding_eV": {"r²SCAN": 3.73, "HSE06": 3.73}}, "−2": {"r²SCAN at the core": "leaves electrons in a band", "r²SCAN in the perfect crystal": "not calculated"}, "−3": {"r²SCAN at the core": "leaves electrons in a band", "r²SCAN in the perfect crystal": "not calculated"}}, "charge_levels": {"about": "Transitions between the charges that count, in eV above the perfect crystal's valence edge, so with no shallow, hydrogen-like ones. HSE06 has only the charges that r²SCAN makes stable, or nearly so, in or near its gap, at the core or in the crystal. The core's are given only within the window in which the clean core stays neutral, as judged by the clean array's bands and by opening a bond to trap two carriers.", "r²SCAN": {"crystal's_gap": 2.61, "in_the_perfect_crystal": {"+3/+1": 0.74, "+1/0": 2.42, "0/−1": 2.6}, "window": [0.51, 2.07], "at_the_core": {"+1/0": 1.72, "0/−1": 1.81}, "binding_eV_with_the_Fermi_level_at_the_window's_ends": [1.8, 2.86]}, "HSE06": {"crystal's_gap": 3.14, "in_the_perfect_crystal": {"+3/+1": 1.12, "+1/0": 2.88, "0/−1": 3.02}, "window": [0.76, 2.61], "at_the_core": {"+1/0": 2.18, "0/−1": 2.21}, "binding_eV_with_the_Fermi_level_at_the_window's_ends": [1.52, 3.05]}}, "by_place": {"about": "r²SCAN's binding at each unlike place that it relaxed, with the charge +1 there and in the perfect crystal. The crystal has hexagonal and cubic sites, and the reference is the lower, so a place of the other sort includes their difference.", "columns": ["x from the core's middle (Å)", "y", "the clean site's volume (% over the crystal's)", "nearest atoms", "binding (eV)"], "rows": [[-1.0, -0.5, -0.3, "2 Si at 1.71–2.00 Å", 2.25], [1.4, -0.4, 0.5, "2 Si at 1.75–1.93 Å", 2.22], [-2.4, 0.1, -0.3, "1 Si at 1.67 Å", 1.89], [2.2, 0.2, 0.5, "1 Si at 1.68 Å", 1.89], [1.1, -2.0, 12.9, "2 Si at 1.76–1.85 Å", 0.85], [7.0, -10.8, 0.0, "2 Si at 1.77–1.82 Å", 0.13, "between the dislocations"], [0.8, 5.5, -4.9, "2 Si at 1.76–1.77 Å", -0.33]]}, "structures_in_r²SCAN": {"about": "Of the main states. Atoms are given in Å from the guest, with z along the line, and at the core y normal to (0001). The crystal's nearest neighbours are 1.89 Å apart. A Löwdin charge depends on its basis, and suits only a comparison of the two places.", "clean_core": {"period_ang": 3.08, "in_6.16_ang_of_line": {"rings_of_3_4_5_or_7_atoms": {"5": 2, "7": 6}, "atoms_without_their_four_usual_neighbours": {"Si bonded to 3 C and 1 Si": 4}}, "shortest_and_longest_bonds_ang": {"Si–C": [1.84, 2.02], "Si–Si": [2.39, 2.39]}, "least_and_greatest_bond_angle_deg": [95, 134]}, "at_the_core": {"ang_from_the_core's_middle": 1.1, "side": "away from the extra half-plane (stretched)", "clean_site's_Voronoi_volume_percent_over_the_crystal's": -0.3, "clean_site's_neighbours": {"Si": 4}, "electron's_potential_energy_at_the_clean_site_over_the_far_atoms'_eV": -0.14, "nearest_atoms": "2 Si at 1.71–2.00 Å", "ang_off_its_site": 1.31, "host_atoms_that_moved_over_0.3_bonds": 0, "Lowdin_charge_e": -0.43, "moment_added_to_the_cell_muB": 0.0, "charge_correction_eV": 0.07, "atoms": ["F 0.00 0.00 0.00", "Si 0.02 1.28 1.14", "Si -0.39 -1.72 -0.94", "C -1.39 -2.09 0.57", "C -0.95 0.43 2.38", "Si -0.43 1.25 -2.25", "Si -0.53 -1.42 2.15", "Si 1.95 1.23 -1.33", "C 1.46 -2.02 -1.08", "C 2.78 0.50 0.24", "Si 2.45 -1.38 0.44", "C -0.33 2.99 0.53", "Si 2.16 1.27 1.83", "Si -2.67 1.18 -1.08", "C 1.41 -1.93 2.00"]}, "in_the_perfect_crystal": {"nearest_atoms": "2 Si at 1.79 Å", "ang_off_its_site": 0.87, "host_atoms_that_moved_over_0.3_bonds": 0, "Lowdin_charge_e": -0.42, "moment_added_to_the_cell_muB": 0.0, "charge_correction_eV": 0.08, "atoms": ["F 0.00 0.00 0.00", "Si 0.31 -1.68 0.52", "Si -0.67 1.17 -1.17", "Si -0.40 1.26 2.19", "Si 2.12 1.26 0.76", "C -1.47 -2.06 0.57", "C 1.24 -2.06 -1.00", "C 0.34 0.51 -2.54", "C -2.37 0.51 -0.99", "Si -2.35 -1.39 -0.98", "Si 0.34 -1.39 -2.52", "C -2.21 0.54 2.08", "C 2.92 0.54 -0.87", "C 1.22 -1.96 2.10", "C -0.53 3.01 -0.93"]}}, "notes_on_the_results": {"doubts": ["With the guest replaced by C again, the dislocation relaxed up to 0.31 eV below the clean cell in r²SCAN. In every method such a fall is taken off the binding of each state whose core has changed in that way, which for the main one is 0.31 eV in r²SCAN, 0.32 eV in HSE06 and 0.34 eV in the dielectric-dependent r²SCAN hybrid. A state that is only about halfway there is unsure by the whole fall, and a level includes any difference between its two charges' falls."]}, "run_times": ["r²SCAN relaxation of the host alone in the dipole's cell, with a search for lower electronic states, in our DFT code (896 atoms): 529 s on 32 vCPUs (AMD EPYC).", "a search of a defect's sites and shapes, with the learned potential PET-MAD, 2 runs (896 atoms): 306 to 308 s each on 16 vCPUs (Intel Xeon).", "r²SCAN relaxation of the defect in the dipole's cell, with a search for lower electronic states, in our DFT code, 28 runs (896 atoms): 34 to 212 s each on one H100.", "relaxations with a learned potential, and not DFT, 13 runs (896 atoms): 9 to 22 s each on one shared H100.", "r²SCAN relaxation of the host after the guest has left, in the dipole's cell, with a search for lower electronic states, in our DFT code, 7 runs (896 atoms): 35 to 46 s each on one H100.", "HSE06 single point of the defect in the dipole's cell, with a search for lower electronic states, in our DFT code, 5 runs (896 atoms): 60 to 69 s each on one H100.", "HSE06 single point of the host alone in the dipole's cell, with a search for lower electronic states, in our DFT code (896 atoms): 61 s on one H200.", "HSE06 single point of the host after the guest has left, in the dipole's cell, with a search for lower electronic states, in our DFT code, 2 runs (896 atoms): 64 s each on one H100.", "r²SCAN relaxation of carriers that the clean core traps, in the dipole's cell, with a search for lower electronic states, in our DFT code, 2 runs (896 atoms): 951 to 1,239 s each on 32 vCPUs (AMD EPYC).", "HSE06 single point of carriers that the clean core traps, in the dipole's cell, with a search for lower electronic states, in our DFT code (896 atoms): 58 s on one H100.", "dielectric-dependent r²SCAN hybrid single point of the defect in the dipole's cell, with a search for lower electronic states, in our DFT code (896 atoms): 85 s on one H100.", "dielectric-dependent r²SCAN hybrid single point of the host alone in the dipole's cell, with a search for lower electronic states, in our DFT code (896 atoms): 83 s on one H100.", "dielectric-dependent r²SCAN hybrid single point of the host after the guest has left, in the dipole's cell, with a search for lower electronic states, in our DFT code (896 atoms): 86 s on one H100.", "r²SCAN relaxation of the host alone in the perfect supercell, with a search for lower electronic states, in our DFT code (896 atoms): 455 s on 32 vCPUs (AMD EPYC).", "r²SCAN relaxation of the defect in the perfect supercell, with a search for lower electronic states, in our DFT code, 12 runs (896 atoms): 639 to 5,727 s each on 32 vCPUs (AMD EPYC, Intel Xeon).", "r²SCAN relaxation of the defect in the perfect supercell, with a search for lower electronic states, in our DFT code, 7 runs (896 atoms): 36 to 70 s each on one H100.", "HSE06 single point of the defect in the perfect supercell, with a search for lower electronic states, in our DFT code, 5 runs (896 atoms): 59 to 63 s each on one H100.", "HSE06 single point of the host alone in the perfect supercell, with a search for lower electronic states, in our DFT code (896 atoms): 61 s on one H200.", "dielectric-dependent r²SCAN hybrid single point of the defect in the perfect supercell, with a search for lower electronic states, in our DFT code (896 atoms): 89 s on one H100.", "dielectric-dependent r²SCAN hybrid single point of the host alone in the perfect supercell, with a search for lower electronic states, in our DFT code (896 atoms): 88 s on one H100."]}